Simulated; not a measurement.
{"formula": "Sc4ZrN5", "space_group": "Immm", "property": "surface energy and work function", "of": {"face": "(0 1 1)", "termination": "half a plane of N, with Sc at 0.44 Å, N at 0.87 Å, Sc at 1.30 Å, N at 1.74 Å and Zr at 2.17 Å beneath it as cut"}, "method": {"name": "r²SCAN on a slab", "program": "dft", "known_error": "In our r²SCAN tests, work functions were 0.2 eV too low on average and up to 0.7 (37 faces of 16 crystals), and five elements' mean surface energies within 21% of measurement; compounds' are untested."}, "notes": ["The surface stress is rough: in our test on one face of a metal, it went from 0.8 to 1.9 N/m with the mesh and the thickness.", "The cut leaves half of one plane on each side, and a face that ends in a whole plane can have very different values.", "The cut breaks 26.4 Sc–Sc (3.17 to 3.27 Å), 22.6 Sc–N (2.25 to 2.28 Å), 15.1 Sc–Zr (3.21 Å) and 3.8 Zr–N (2.25 Å) bonds per nm², for the two new faces together.", "The slab is bare and stoichiometric. A learned potential (PET-OMat) chose its cut and starting positions, from which r²SCAN relaxed it. A reconstruction may have been missed, and no other thickness was tried."], "structure": {"cell": {"a": 3.193, "b": 4.508, "c": 15.97}, "sites": [["Sc", "4i", 0, 0, 0.2013], ["Sc", "4i", 0, 0, 0.3977], ["Zr", "2a", 0, 0, 0], ["N", "2d", 0.5, 0, 0.5], ["N", "4j", 0.5, 0, 0.0994], ["N", "4j", 0.5, 0, 0.2999]], "relaxed_in": "r²SCAN", "starting_structure": "a calculated one from the Alexandria database", "slab": {"atoms": 60, "thickness_A": 13.0, "surface_cell": {"a": 6.39, "b": 8.45, "gamma": 79.1}}}, "values": {"surface_energy_J_per_m2": 2.09, "work_function_eV": 2.86, "tensile_surface_stress_averaged_over_directions_N_per_m": 1.0, "outer_atoms_move_out_from_slab_middle_A": {"N": -0.14}}, "ground_state": {"method": "r²SCAN", "program": "dft", "energy_above_hull_meV_per_atom": 4, "magnetic_order": "none"}, "notes_on_the_results": {"notes": ["Another cut of this face gives 2.28 J/m², as the mean of its two sides.", "Another cut of this face gives 2.18 J/m², as the mean of its two sides.", "Another cut of this face gives 2.17 J/m², as the mean of its two sides."]}, "run_times": {"this_property": ["The learned potential PET-OMat, first guess at the structure, which DFT may not use (10 atoms): 11 s on 4 vCPUs (Intel Xeon).", "The learned potential PET-OMat, screening and relaxations of candidate slabs, 3 runs (at most 112 atoms): from 32 s (1 face) to 2.1 min (14 faces) on 16 vCPUs, summing to 3.3 min.", "r²SCAN relaxation in a fixed cell, 6 runs (cell with vacuum): from 19 s (40 atoms, 48 k-points, 6 steps) to 2.4 min (60 atoms, 30 k-points, 6 steps) on 16 vCPUs, summing to 8.7 min.", "r²SCAN single point, 2 runs: 1.9 min (10 atoms, 1,972 k-points) and 3.4 min (50 atoms, 68 k-points, cell with vacuum) on 4 vCPUs (Intel Xeon).", "r²SCAN single point, 8 runs: from 21 s (40 atoms, 108 k-points, cell with vacuum) to 1.9 min (60 atoms, 63 k-points, cell with vacuum) on 16 vCPUs, summing to 10 min.", "Together these used 6.2 vCPU-hours.", "These runs were for 6 cuts of its faces together."]}}